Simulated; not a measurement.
{"formula": "Li2Ni(PO4)F", "space_group": "Pnma", "property": "electric field gradients and quadrupole couplings", "method": {"name": "r²SCAN+U (U = 2.4 eV on Ni)", "program": "our DFT code", "known_error": "In our tests on 74 crystals, none a known magnet or with a U, 83 quadrupole couplings lay typically 10% from the measured ones, but small ones can be far off, and in four salts with nearly degenerate d orbitals Fe's Mössbauer splittings were mostly 1.6 to 3 times too large."}, "notes": ["The gradients are for atoms at rest. Vzz is the tensor's principal value of largest size. A coupling is the size of eQVzz/h, for the isotope's tabulated quadrupole moment Q (Stone, IAEA, INDC(NDS)-0833, 2021). A site's number counts its element's sites in the structure's order.", "The gradients are those of the magnetic state, whose order, uneven filling of the orbitals or slight distortion can give a site a gradient or an asymmetry that the structure's symmetry forbids. Where it makes a site's atoms differ, the largest is given. An NQR line leaves out the hyperfine field of that order, which would split it.", "The remaining notes are on the crystal's structure and ground state.", "In our tests on oxides of divalent Mn or Ni, the gap in r²SCAN with a U was mostly too narrow, by up to 1.8 eV.", "r²SCAN+U can choose the wrong magnetic order, or give one to a crystal that really has none."], "caution": "Some of these results are doubtful; see the notes after them.", "values": {"sites": {"Li1": {"Vzz_1e21_V_per_m2": -0.114, "asymmetry": 0.23, "Vzz_axis": "along b", "isotope": "7Li", "quadrupole_coupling_size_MHz": 0.11, "highest_NQR_line_MHz": 0.056}, "Li2": {"Vzz_1e21_V_per_m2": 0.062, "asymmetry": 0.03, "Vzz_axis": "towards a neighbouring O", "isotope": "7Li", "quadrupole_coupling_size_MHz": 0.06, "highest_NQR_line_MHz": 0.03}, "Li3": {"Vzz_1e21_V_per_m2": -0.144, "asymmetry": 0.54, "Vzz_axis": "at 19° to its shortest bond (to O)", "isotope": "7Li", "quadrupole_coupling_size_MHz": 0.14, "highest_NQR_line_MHz": 0.073}, "Ni1": {"Vzz_1e21_V_per_m2": 6.52, "asymmetry": 0.5, "isotope": "61Ni", "quadrupole_coupling_size_MHz": 25.5, "highest_NQR_line_MHz": 13.3}, "Ni2": {"Vzz_1e21_V_per_m2": 5.59, "asymmetry": 0.85, "isotope": "61Ni", "quadrupole_coupling_size_MHz": 21.9, "highest_NQR_line_MHz": 12.2}, "P1": {"Vzz_1e21_V_per_m2": -1.31, "asymmetry": 0.49}, "P2": {"Vzz_1e21_V_per_m2": -1.52, "asymmetry": 0.35}, "O1": {"Vzz_1e21_V_per_m2": 8.83, "asymmetry": 0.13, "isotope": "17O", "quadrupole_coupling_size_MHz": 5.47, "highest_NQR_line_MHz": 1.63}, "O2": {"Vzz_1e21_V_per_m2": 8.7, "asymmetry": 0.08, "isotope": "17O", "quadrupole_coupling_size_MHz": 5.39, "highest_NQR_line_MHz": 1.61}, "O3": {"Vzz_1e21_V_per_m2": 8.43, "asymmetry": 0.77, "isotope": "17O", "quadrupole_coupling_size_MHz": 5.22, "highest_NQR_line_MHz": 1.43}, "O4": {"Vzz_1e21_V_per_m2": 8.08, "asymmetry": 0.63, "isotope": "17O", "quadrupole_coupling_size_MHz": 5.0, "highest_NQR_line_MHz": 1.41}, "O5": {"Vzz_1e21_V_per_m2": 8.49, "asymmetry": 0.48, "isotope": "17O", "quadrupole_coupling_size_MHz": 5.25, "highest_NQR_line_MHz": 1.51}, "O6": {"Vzz_1e21_V_per_m2": 8.47, "asymmetry": 0.4, "isotope": "17O", "quadrupole_coupling_size_MHz": 5.24, "highest_NQR_line_MHz": 1.53}, "F1": {"Vzz_1e21_V_per_m2": -4.42, "asymmetry": 0.67}, "F2": {"Vzz_1e21_V_per_m2": -5.04, "asymmetry": 0.76}}}, "structure": {"cell": {"a": 10.437, "b": 6.281, "c": 10.816}, "sites": [["Li", "4c", 0.0266, 0.25, 0.2273], ["Li", "4c", 0.2717, 0.25, 0.9185], ["Li", "8d", 0.2384, 0.0051, 0.1675], ["Ni", "4a", 0, 0, 0], ["Ni", "4b", 0, 0, 0.5], ["P", "4c", 0.0219, 0.25, 0.7561], ["P", "4c", 0.2435, 0.25, 0.4216], ["O", "4c", 0.1693, 0.25, 0.7573], ["O", "4c", 0.2159, 0.25, 0.2829], ["O", "4c", 0.3898, 0.25, 0.4441], ["O", "4c", 0.4723, 0.25, 0.8791], ["O", "8d", 0.0357, 0.5523, 0.1804], ["O", "8d", 0.1902, 0.0491, 0.4862], ["F", "4c", 0.128, 0.25, 0.0252], ["F", "4c", 0.4521, 0.25, 0.1173]], "relaxed_in": "r²SCAN+U (U = 2.4 eV on Ni)", "starting_structure": "a calculated one from the Materials Project"}, "ground_state": {"method": "r²SCAN+U", "program": "our DFT code", "energy_above_hull_meV_per_atom": 0, "magnetic_order": "ferrimagnetic"}, "notes_on_the_results": {"notes": ["The gradient at Ni1 and Ni2 is less sure than the known error says. In our repeats of gradients over 0.3 × 10²¹ V/m² that passed our other checks, our DFT code's and VASP's sizes differed by over a quarter at 17 of 48 sites of Ni and 12 of 44 of Ir, against 4% of all others.", "Where the asymmetry is near 1, Vzz's sign and axis say little.", "The remaining notes are on the crystal's structure and ground state.", "Learned potentials relaxed some other structures of this formula and put them higher, and DFT didn't calculate them, so one may still be lower.", "Its opposed Ni moments are equal, as in an antiferromagnet, and it counts as ferrimagnetic only because no symmetry relates their sites."]}, "run_times": {"this_property": ["Our DFT code, r²SCAN+U single point with electric field gradients (72 atoms, 54 k-points, spin-polarised): 2.5 min on 16 vCPUs (Intel Xeon)."]}}